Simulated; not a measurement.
{"material": "amorphous La₀.₇Zn₀.₃O₁.₁₆N₀.₁₃ on GaN", "family": "amorphous insulators on GaN and silicon carbide", "design": {"channel": "GaN", "host": "La", "guest": "Zn", "share": 0.3, "nitrogen": 0.1}, "what": "band alignment of amorphous La₀.₇Zn₀.₃O₁.₁₆N₀.₁₃ on GaN(0001)", "method": "The line-up is the mean of 10 stacks in r²SCAN, and the insulator's edges are the median of 6 vibrating cells in dielectric-dependent PBE0. All were quenched with the learned potential PET-MAD. The channel's edges are HSE06's, with spin–orbit coupling. The code is our DFT code, but for the channel's lattice and spin–orbit shift and the permittivity, which are VASP's. The interfaces are abrupt, with no interlayer. A stack has a gap if r²SCAN gives it over 0.3 eV at its one k-point. The others are averaged in, and the barriers are unsound if they are the majority. The optical permittivity is from r²SCAN in VASP.", "check_against_measurements": {"summary": "Barriers for holes were compared with 18 photoemission values from three groups, mostly of simple oxides on GaN. A change of insulator within one group's values was 0.63 eV off, against 1.03 eV for predicting no change, but among the metal oxides alone it was hardly better than predicting no change. Barriers for electrons failed the same check (1.6 eV off, no better than no change), and oxynitrides, the interface's own dipole and the other properties are unchecked.", "properties": {"barrier for holes": {"bar": "missed, with an error in a change of 0.63 eV, where 0.5 was allowed and predicting no change gives 1.03", "least_change_taken_as_resolved": "0.65 eV"}}, "failed": {"barrier for electrons": "an error in a change of 1.63 eV, against a bar of 0.50 and 1.60 for predicting no change"}}, "known_limit": "Against 12 measured cases on GaN and SiC, ten of this method's conduction edges were within about 0.8 eV, as often high as low. MgO's was about 3 eV too low, and that of an oxide of Al and Ti 1.5 eV too high. So a change in the barrier for electrons between insulators was no better than predicting none.", "caveats": ["By our own rule, a cell is partly crystallised if its cations' strongest Bragg peak is over half a perfect crystal's. Glassy ones have 0.15 to 0.4 of it, and some lie between.", "The hybrid's gaps of these glasses can miss those of real films by about 2 eV either way. Silica's is 9.9 eV against a measured 8.9 (Afanas'ev and Stesmans, 2000), and MgO's barriers on GaN are 2.3 eV for holes and 0.1 for electrons, against a measured 1.2 and 2.8 (Supardan and colleagues, 2019)."], "against_photoemission": "This very pair wasn't compared. In the check's La₂O₃ on GaN, the barrier for holes is 0.97 eV below one group's measured value. Nitrogen moves the valence edge, and this design may miss by another amount.", "percent_of_stacks_with_a_gap": 90.0, "channel_gap_ev": 3.154, "values": {"electron_barrier_ev": 1.162, "hole_barrier_ev": -0.509, "insulator_gap_ev": 3.808, "density_g_cm3": 5.847, "optical_permittivity": 4.362}, "standard_errors_of_sampling": {"electron_barrier_ev": 0.118, "hole_barrier_ev": 0.129, "insulator_gap_ev": 0.06, "density_g_cm3": 0.078, "optical_permittivity": 0.071}, "partly_crystallised_but_counted_with_the_rest": {"stacks": "0 of 10", "cells_of_the_glass": "0 of 6"}, "definitions": "The barrier for holes is the channel's valence edge less the insulator's, and that for electrons is the insulator's conduction edge less the channel's. By our own rule, the glass's valence edge passes over one filled level for every 20 anions, which in oxides usually puts it 0.2 to 0.7 eV under the highest, and with nitrogen can put it further. Its conduction edge passes over up to as many empty levels that are spread over fewer than ten atoms.", "run_times": ["r²SCAN and HSE06 on the channel's crystal in our DFT code (4 atoms): 11 s on 16 vCPUs (Intel Xeon).", "melt, quench and vibrations of the glass with PET-MAD, 6 runs (98 atoms): 1,803 to 2,011 s each on 4 vCPUs (AMD EPYC).", "r²SCAN relaxation of the glass in our DFT code, 6 runs (98 atoms): 229 to 930 s each on 16 vCPUs (AMD EPYC, Intel Xeon).", "levels of the glass in our DFT code, once with HSE06 and twice with dielectric-dependent PBE0, 6 runs (98 atoms): 443 to 724 s each on 16 vCPUs (AMD EPYC, Intel Xeon).", "melt and quench of the insulator on the channel with PET-MAD, 10 runs (284 atoms): 761 to 2,189 s each on 16 vCPUs (AMD EPYC, Intel Xeon).", "r²SCAN relaxation of the stack in our DFT code, 10 runs (374 atoms): 537 to 1,206 s each on 16 vCPUs (AMD EPYC, Intel Xeon)."]}